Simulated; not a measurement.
{"formula": "Fe11Si5", "space_group": "Pm-3m", "property": "phonon spectrum", "method": {"name": "harmonic phonons by finite displacements in r²SCAN", "program": "Our DFT code for the forces and phonopy 4.13 for the interpolation, with our own scripts for the force constants and sums", "known_error": "In our tests of r²SCAN, 11 of 136 crystals with a measured structure had an imaginary mode, and in 7 crystals whose lowest mode was at 20i to 73i cm⁻¹, VASP's lay within 9 cm⁻¹ of it."}, "notes": ["Those differ slightly, which adds to the error of any difference between the runs, and can by itself fail a check.", "The force constants are from frozen waves at 4 distinct wavevectors, on a superlattice that is at least 11 Å across.", "The electrons are smeared by 0.15 eV, which weakens any anomaly that comes from the Fermi surface.", "The zone's boundary is listed only where a wave doubles the cell.", "The k-points can move a metal's low modes far: in our tests a denser mesh raised one by half in one metal, and made a large imaginary one real in another.", "The dispersion's lines are in the reciprocal axes of the conventional cell, and run from Γ up to the wave that doubles the primitive cell. A point with * is interpolated, which is least sure for the lowest branches, and can make a real mode imaginary.", "A negative frequency is an imaginary one.", "The remaining notes are on the crystal's structure and ground state.", "r²SCAN puts the magnetic metals Cr, Fe and Co too low in energy beside many of their compounds, so one that has been made can seem unstable, most of all where that element is among its competing phases.", "r²SCAN can give a metal moments that are too large, or that the real one lacks, and can choose the wrong order."], "caution": "Some of these results are doubtful; see the notes after them.", "values": {"has_imaginary_modes": null, "most_imaginary_frequency_cm-1": null, "most_imaginary_at": null, "highest_frequency_cm-1": null, "optical_frequencies_at_gamma_cm-1": null, "frequencies_at_zone_boundary_cm-1": null, "dispersion_cm-1": null, "density_of_states": null, "mean_frequency_cm-1": null, "zero_point_energy_meV_per_atom": null, "vibrational_entropy_J_per_K_mol_atoms": null, "isochoric_heat_capacity_J_per_K_mol_atoms": null}, "structure": {"cell": {"a": 5.536}, "sites": [["Fe", "3c", 0, 0.5, 0.5], ["Fe", "8g", 0.2471, 0.2471, 0.2471], ["Si", "1a", 0, 0, 0], ["Si", "1b", 0.5, 0.5, 0.5], ["Si", "3d", 0.5, 0, 0]], "relaxed_in": "r²SCAN", "starting_structure": "a calculated one from the Materials Project"}, "ground_state": {"method": "r²SCAN", "program": "our DFT code", "energy_above_hull_meV_per_atom": 64, "magnetic_order": "ferromagnetic", "kind_of_order_is_decided_in_this_method": false}, "notes_on_the_results": {"notes": ["The imaginary modes weren't calculated again with more k-points, although too few can make one where the bands are steep.", "There are imaginary modes at 1 of the 4 wavevectors that were calculated. The lowest calculated mode is 266i cm⁻¹ at Γ. It has 81% of its kinetic energy on Si and 19% on Fe. Si moves furthest. So in r²SCAN the crystal would distort at 0 K, but that functional can invent such a mode in a magnetic metal. In our test it gave a stable ferromagnet (hcp Co) a mode of about 250i cm⁻¹ in two codes, where PBEsol has a real one at 266 cm⁻¹. Only one calculated wavevector has an imaginary mode, and a large one, as in that test. So it may well be invented, and no number here counts as a value.", "The sums over the modes don't count as values, since they need every mode to be real. With every imaginary mode, which is 1.3% of all, taken as a real one of the same size, the sums over the zone give a mean frequency of 259 cm⁻¹, a zero-point energy of 48.2 meV per atom, and at 298 K an entropy of 22.6 and a heat capacity of 21.7 J/(K·mol of atoms).", "The forces are those of its calculated ferromagnetic order at 0 K.", "The remaining notes are on the crystal's structure and ground state.", "The magnetic order is undecided, since the lowest states are too close to rank with confidence."]}, "run_times": {"this_property": ["Our DFT code, r²SCAN single point (16 atoms, 256 k-points, spin-polarised): 26 s on 4 vCPUs (AMD EPYC).", "Our DFT code, r²SCAN single point, 7 runs (spin-polarised): from 92 s (16 atoms, 256 k-points) to 5.1 min (32 atoms, 128 k-points) on 16 vCPUs (AMD EPYC), summing to 15 min.", "Our DFT code, r²SCAN single point, 9 runs (32 atoms, 128 k-points, spin-polarised): 9.3 to 13 min each on 16 vCPUs, summing to 1.8 h.", "Our DFT code, r²SCAN single point (32 atoms, 128 k-points, spin-polarised): 13 min on 32 vCPUs (Intel Xeon).", "phonopy, phonon spectrum and thermal properties from given force constants (16 atoms): 1 s on 4 vCPUs (AMD EPYC).", "phonopy, phonon density of states from given force constants (16 atoms): 2 s on 4 vCPUs (AMD EPYC).", "phonopy, phonon dispersion from given force constants (16 atoms): 1 s on 4 vCPUs (AMD EPYC).", "Together these used 40 vCPU-hours."]}}